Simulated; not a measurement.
{"formula": "Y2ThRu3", "space_group": "P-3m1", "property": "plasma frequency and Fermi velocity", "method": {"name": "r²SCAN", "program": "The DFT code and BoltzTraP2 26.3.1", "known_error": "In our tests on 28 metals, its plasma frequencies missed the measured ones by 13% in the median and were mostly too high, most of all in the magnets Fe and FeSn, at 1.7 and 2.6 times the measured."}, "notes": ["BoltzTraP2 interpolated the bands from 210 irreducible k-points. The sums over the Fermi surface are at 300 K, without spin–orbit coupling. The plasma frequency is Drude's, unscreened. All electrons are taken to have one mean free path λ, which isn't calculated. Correlations that make electrons heavier are left out."], "values": {"plasma_frequency_eV": 4.89, "rms_fermi_velocity_1e5_m_per_s": 6.06, "resistivity_times_mean_free_path_1e-16_ohm_m2": 13.0, "lowest_plasma_frequency_eV": 4.54, "highest_plasma_frequency_eV": 5.53, "resistivity_times_mean_free_path_along_best_axis_1e-16_ohm_m2": 10.5, "resistivity_times_mean_free_path_along_worst_axis_1e-16_ohm_m2": 14.8}, "structure": {"cell": {"a": 4.864, "c": 5.963}, "sites": [["Y", "2d", "1/3", "2/3", 0.3438], ["Th", "1a", 0, 0, 0], ["Ru", "1b", 0, 0, 0.5], ["Ru", "2d", "1/3", "2/3", 0.8418]], "relaxed_in": "r²SCAN", "starting_structure": "a calculated one from the Alexandria database"}, "ground_state": {"method": "r²SCAN", "program": "dft", "energy_above_hull_meV_per_atom": 7, "magnetic_order": "none"}, "notes_on_the_results": {"notes": ["The plasma frequency is 4.54 eV in the ab plane and 5.53 along c, with a root mean square of 4.89. On their own k-mesh, these sums have 0.51 states per eV and atom at the Fermi level.", "The resistivity times λ is 14.8 × 10⁻¹⁶ Ω m² in the ab plane and 10.5 along c, with a harmonic mean of 13.0."]}, "run_times": {"this_property": ["r²SCAN single point with band energies, 2 runs (6 atoms, 448 k-points): 20 s (bands at 94 k-points) and 25 s (bands at 210 k-points) on 4 vCPUs (Intel Xeon).", "r²SCAN single point with band energies (6 atoms, 448 k-points, bands at 320 k-points): 17 s on 16 vCPUs (Intel Xeon).", "BoltzTraP2, band interpolation and Boltzmann transport, 2 runs (6 atoms, 3 bands): 5 s (94 irreducible k-points) and 5 s (210 irreducible k-points) on 4 vCPUs (Intel Xeon).", "Together these used 8.2 vCPU-minutes."]}}